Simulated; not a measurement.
{"property": "core-level binding energies and their shifts (XPS)", "surface": "bare anatase TiO₂(101)", "species": "RuO4 (ruthenium tetroxide), adsorbed whole. 2 of its O are each bonded to 1 Ti of the surface.", "structure_from": "r²SCAN+rVV10 in our DFT code relaxed it, after a search with a learned potential. It's the lowest structure found in which the adsorbate stays whole, and its reactions, which may lead lower, weren't searched for. In that functional it lies at -0.84 eV from the clean slab and the free adsorbate.", "series": ["Core levels after adsorption of compounds of Ru on bare anatase TiO₂(101), changing the ligands", "Core levels after adsorption of RuO4 on bare oxides, changing the oxide"], "slab": "The slab was cut from the bulk crystal, with 4 corrugated layers, of which the lowest is held. Its back is bare and relaxed. Here its cell has 100 O, 48 Ti and Ru in all, on 1.16 nm², which makes 0.86 of the added species per nm².", "definition": "A binding energy is the energy that takes one electron out of that atom's core shell, with the other electrons relaxed and the nuclei held, as in the main line of an X-ray photoelectron spectrum (XPS). It counts from the clean face's vacuum level, with the substrate's own lines held where they are on the clean face, as spectra are aligned in practice. A measured spectrum counts from the sample's Fermi level, and so lies several eV lower, so it's the distances between the lines here, the substrate's included, that compare with one. A shift is this line less the other, so that a positive one is a higher binding energy. Its initial-state part is the change in the depth of the shell's Kohn–Sham level without a hole, and its final-state part is the rest, which is negative where the hole is better screened. Satellites, multiplets and vibrations are left out.", "method": "Plane-wave PAW DFT in VASP 6.6.1, in r²SCAN, HSE06 and PBEsol, all on that one structure, with a cutoff of 450 eV, real-space projectors, Gaussian smearing of 0.05 eV, the Γ point, and the Coulomb kernel cut off across the vacuum. The PAW files are O, Ti_sv and Ru. Each energy is the difference of two self-consistent total energies, with and without the hole (ΔSCF). The hole is spherical and has no spin, and the rest of the core is frozen. The runs have no spin. The electron leaves the slab. Our own classical correction turns the thin slab, with a hole in every cell, into a thick solid with one hole. It treats the hole as a charge in a layered dielectric (after Komsa and Pasquarello, Phys. Rev. Lett. 110, 095505, 2013), whose permittivity is the slab's own answer to a field in r²SCAN. With a hole the bands' fillings are held, with few or no empty bands, so VASP's warnings of too few bands and of their order are expected. The energy is minimised until a step gains under 3 meV, or for at most 16 steps (twice, if those still gain over 30), in PBEsol from the ground state's orbitals, and then in each other functional from the last one's. That aims at the state which grows out of the ground state, though where the hole pulls an empty level down, electrons can drift into it. Charges are Bader's, from critic2, and count the hole's own. They're only a rough guide to a shift, since a hole makes its atom's basin swell, and the border between two atoms of one element moves easily. So a species' gain of Bader electrons overstates what the hole draws from the slab, most of all where its atom is bonded to the surface. A bond here is a distance within about 0.4 Å of the sum of two covalent radii.", "scale": "The calculation gives only differences, so each functional is made to match one measured line of each element, which no shift depends on: Ru 3d5/2 at 280 eV from the Fermi level in ruthenium (as given by the X-Ray Data Booklet), with HSE06 made to match r²SCAN on RuCp2 gas instead; O 1s at 539.9 eV in H2O gas (as given by Ozaki et al., 2016); Ti 2p3/2 at 453.8 eV from the Fermi level in titanium (as given by the X-Ray Data Booklet), with HSE06 made to match r²SCAN on TiCl4 gas instead. ", "known_errors": "Our lab check was on OH, water and small molecules on oxides, half of them on TiO₂. r²SCAN missed 14 measured shifts between two lines of one element in one sample by 0.30 eV on average, or 11% of their mean size (HSE06 by 0.31 eV and PBEsol by 0.29 eV), and by 1.1 at most, and had the right sign in 14 of the 14 of 0.2 eV or more. It missed 4 distances between lines of unlike elements by 0.34 eV on average, or 0.16% (HSE06 by 0.26 eV and PBEsol by 0.53 eV), and by 0.5 at most. That met our own marks. It had no case like this one, with such a species on this sort of substrate, so these values' errors may be larger. A transition metal's own line in a compound is less sure: r²SCAN missed 6 measured shifts of Ti, Cr, Fe and Co between gases by 0.45 eV on average, or 18% (HSE06 by 0.30 eV). The scale of Ru and Ti is set in a metallic crystal, and carries over to other materials less well. On such scales r²SCAN's binding energies of gases were off from measurements by -0.1 to +0.1 eV for Sn, -1.2 to -0.3 eV for Ti, -1.1 to -0.3 eV for Cr, +0.3 to +0.4 eV for Fe and +0.2 to +0.9 eV for Co (at most 0.3%), and no other element was tested. A distance between such a line and another element's has that error too, and shifts between like compounds should be surer. On the molecules by which we chose the PAW files, r²SCAN's shifts differed on average from those of all-electron PySCF, whose whole core relaxes, by 0.34 eV for Ru (5%; 3 molecules; 0.07 eV in the final-state part alone), 0.03 eV for O (2%; 8 molecules; 0.05 eV in the final-state part alone) and 0.09 eV for Ti (3%; 3 molecules; 0.10 eV in the final-state part alone). In tests on a few insulators and semiconductors, a line moved by 0.03 eV on average and 0.16 at most with the holes twice as far apart, at the same coverage (21 holes, in PBEsol); by 0.03 eV on average and 0.10 at most with a thicker slab (9 holes, in PBEsol); by 0.01 eV on average and 0.08 at most with a finer k-mesh (15 holes, in PBEsol); by 0.03 eV on average and 0.13 at most with a cutoff of 600 eV and exact projectors (9 holes, in r²SCAN). Between our thin slabs of one compound, the distance of the substrate's own lines from each other varies by up to about 0.4 eV (0.7 in SrTiO₃). No shift of a surface species from a free molecule was checked against measurements, and such a one also has the error of the face's vacuum level. The lines are for this coverage, and include the field of the species in the other cells. In three PBEsol tests outside metals, a quarter of the coverage moved a line by 0.14 to 0.37 eV, or 14 to 27% of the species' change to the vacuum level. A line also depends on its structure: bonds 0.02 Å shorter moved one molecule's Hf 4f by 0.22 eV.", "substrate": {"about": "Its own lines are of a hole on one atom near the clean slab's middle, which is only 6 Å under its outermost atoms, moved by their initial-state shifts to the mean of that element's atoms there.", "binding_energy_eV": {"Ti 2p3/2": {"r²SCAN": 463.4, "HSE06": 463.7, "PBEsol": 462.98}, "O 1s": {"r²SCAN": 535.58, "HSE06": 535.64, "PBEsol": 535.67}}, "electronic_permittivity_in_the_slab's_middle_in_r²SCAN": 5.3, "change_of_the_vacuum_level_from_the_clean_face's_in_r²SCAN_eV": -0.38}, "lines": [{"line": "Ru 3d5/2", "atom": "Ru1", "which_is": "Ru in RuO4, bonded to 4 O", "atoms_like_it_with_itself": 1, "bond_lengths_ang": {"O": [1.67, 1.68, 1.7, 1.7]}, "height_over_the_clean_face's_outermost_heavy_atom_ang": 2.3, "binding_energy_eV": {"r²SCAN": null, "HSE06": null, "PBEsol": null}}, {"line": "O 1s", "atom": "O2", "which_is": "O in RuO4, bonded to Ru, and to Ti of the surface", "atoms_like_it_with_itself": 2, "bond_lengths_ang": {"Ru": [1.7], "surface Ti": [2.45]}, "height_over_the_clean_face's_outermost_heavy_atom_ang": 1.3, "rerun": "So r²SCAN and HSE06 were run again from r²SCAN's own ground state, which stops sooner, with less of that transfer, and those are the values here. Where a transfer is real, the first value may be the better one. PBEsol's correction for the images takes the new dipole too. At first r²SCAN gave 537.62 eV.", "doubt": "Its energy was slow to settle, probably as electrons drifted into a level that the hole pulls down. So every functional's value may include some or all of that transfer, and a measured line may be split, or lie higher. ", "binding_energy_eV": {"r²SCAN": 538.02, "HSE06": 538.25, "PBEsol": 537.99}, "shifts": [{"from": "the substrate's own line", "eV": {"r²SCAN": 2.44, "HSE06": 2.61, "PBEsol": 2.32}, "initial-state_part_in_r²SCAN_eV": 2.71, "final-state_part_in_r²SCAN_eV": -0.27}, {"from": "free RuO4's O bonded to Ru", "eV": {"r²SCAN": -1.3, "HSE06": -1.13, "PBEsol": -1.43}, "initial-state_part_in_r²SCAN_eV": 0.78, "final-state_part_in_r²SCAN_eV": -2.08}], "in_r²SCAN": {"bader_charge_without_and_with_the_hole_e": [-0.63, -0.47], "species'_gain_of_bader_electrons_with_the_hole": 0.48, "correction_for_the_hole's_images_already_included_eV": 3.37}}, {"line": "O 1s", "atom": "O3", "which_is": "O in RuO4, bonded to Ru", "atoms_like_it_with_itself": 2, "bond_lengths_ang": {"Ru": [1.67]}, "height_over_the_clean_face's_outermost_heavy_atom_ang": 2.9, "rerun": "So r²SCAN and HSE06 were run again from r²SCAN's own ground state, which stops sooner, with less of that transfer, and those are the values here. Where a transfer is real, the first value may be the better one. PBEsol's correction for the images takes the new dipole too. At first r²SCAN gave 537.57 eV.", "doubt": "Its energy was slow to settle, probably as electrons drifted into a level that the hole pulls down. So every functional's value may include some or all of that transfer, and a measured line may be split, or lie higher. ", "binding_energy_eV": {"r²SCAN": 537.93, "HSE06": 538.22, "PBEsol": 537.88}, "shifts": [{"from": "the substrate's own line", "eV": {"r²SCAN": 2.34, "HSE06": 2.58, "PBEsol": 2.21}, "initial-state_part_in_r²SCAN_eV": 2.74, "final-state_part_in_r²SCAN_eV": -0.4}, {"from": "free RuO4's O bonded to Ru", "eV": {"r²SCAN": -1.39, "HSE06": -1.16, "PBEsol": -1.53}, "initial-state_part_in_r²SCAN_eV": 0.82, "final-state_part_in_r²SCAN_eV": -2.21}], "in_r²SCAN": {"bader_charge_without_and_with_the_hole_e": [-0.51, -0.36], "species'_gain_of_bader_electrons_with_the_hole": 0.51, "correction_for_the_hole's_images_already_included_eV": 3.37}}, {"line": "Ti 2p3/2", "atom": "Ti4", "which_is": "surface Ti bonded to 5 O, and to O of the species", "atoms_like_it_with_itself": 2, "bond_lengths_ang": {"O": [1.79, 1.83, 1.96, 1.96, 2.04], "species O": [2.45]}, "height_over_the_clean_face's_outermost_heavy_atom_ang": -0.8, "binding_energy_eV": {"r²SCAN": 463.29, "HSE06": 463.54, "PBEsol": 462.88}, "shifts": [{"from": "the substrate's own line", "eV": {"r²SCAN": -0.11, "HSE06": -0.16, "PBEsol": -0.1}, "initial-state_part_in_r²SCAN_eV": -0.32, "final-state_part_in_r²SCAN_eV": 0.21}], "in_r²SCAN": {"bader_charge_without_and_with_the_hole_e": [2.28, 2.08], "correction_for_the_hole's_images_already_included_eV": 3.09}}], "agreement_of_the_functionals": {"shifts_whose_sign_they_agree_on": 5, "shifts_whose_sign_they_disagree_on": 0, "their_mean_span": "0.28 eV, or 18% of the shifts' mean size"}, "clean_face's_top_atoms'_binding_energies_in_r²SCAN_eV": ["O bonded to 2 Ti, 0.0 Å deep: 535.58", "Ti bonded to 5 O, 0.9 Å deep: 463.26", "O bonded to 3 Ti, 0.6 Å deep: 535.92", "Ti bonded to 6 O, 1.4 Å deep: 463.46", "O bonded to 3 Ti, 1.4 Å deep: 535.66", "O bonded to 3 Ti, 2.4 Å deep: 536.18"], "structure": {"about": "In Å, with z along the outward normal. The atoms with lines are numbered, and the rest of the species and the slab's nearest atoms follow.", "cell_ang": [[11.325, 0.0, 0.0], [0.0, 10.247, 0.0], [0.0, 0.0, 27.0]], "atoms": ["Ru1 0.00 0.00 0.00", "O2 -1.38 0.29 -0.95", "O3 0.00 -1.57 0.59", "Ti4 -1.90 1.30 -3.12", "O 1.38 0.29 -0.94", "O 0.00 1.07 1.29", "O -1.94 2.26 -4.64", "O -1.85 2.92 -2.27", "O 0.01 0.85 -3.13", "O -3.78 0.79 -2.92", "O -1.89 -0.65 -3.74", "Ti 1.91 1.30 -3.12", "Ti -1.87 4.08 -3.69", "O 0.01 -2.16 -2.33", "O 1.87 2.92 -2.27", "O 1.90 -0.65 -3.74", "Ti -3.77 -1.04 -3.71", "Ti 0.01 -1.02 -3.80", "O 3.80 0.79 -2.92"]}, "run_times": ["the ground state of a slab in VASP, in PBEsol and then r²SCAN and then HSE06, with its answer to a field (149 atoms): 4,095 s on 16 vCPUs (AMD EPYC).", "a core hole of a slab in VASP, in PBEsol and then r²SCAN and then HSE06, 4 runs (149 atoms): 3,088 to 3,461 s each on 16 vCPUs (Intel Xeon).", "a core hole of a slab in VASP, in r²SCAN and then HSE06, 3 runs (149 atoms): 3,349 to 3,518 s each on 16 vCPUs (AMD EPYC, Intel Xeon)."]}